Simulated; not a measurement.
{"formula": "AgInW2O8", "space_group": "P2/c", "property": "point defect", "of": {"defect": "In vacancy"}, "method": {"name": "r²SCAN supercell at one k-point, searched from several starting structures in PBEsol, corrected for its size, and set against HSE06's band edges", "program": "VASP 6.6.1, with our DFT code for the band edges and the permittivity, and pydefect 0.10.1 for the correction", "known_error": "This sort of defect wasn't checked systematically, but donors' levels deeper than 0.1 eV were 0.4 eV from measured ones on average, and anion vacancies' 0.6 eV, and localised holes were up to 0.8 eV too deep; formation energies were 0.5 eV off for Schottky and Frenkel pairs, nearly all in halides, and a like calculation of neutral oxygen vacancies was 0.8 eV off."}, "notes": ["Charges from +1 to −3 were calculated, in a supercell of 96 atoms whose images lie 11.6 Å apart. There, at one mean-value k-point, away from Γ, VASP relaxed 33 defect structures with PBEsol, and then, with r²SCAN, the best at each charge that the defect held. A relaxation stops, often at its first step in the second functional, once it is predicted to gain under 4 meV more in the first or 8 meV in the second, and that gain is counted. One that runs out of steps may have up to 50 meV left. The size correction (after Kumagai and Oba) uses a static permittivity of 11.0 to 17.4 by axis.", "At a charge of −1 or above, the vacancy's holes can bond the anions around it in many ways. So further starting structures brought those anions together, or moved one towards the empty site. The most promising new structures, if any, were also relaxed in r²SCAN, and count where it finds them clearly lower. A still lower one isn't ruled out.", "The remaining notes are on the crystal's structure and ground state.", "r²SCAN puts Cu's and Ag's filled d levels too high, so such a compound's gap is typically 0.8 to 1.5 eV too narrow, and can close."], "caution": "Some of these results are doubtful; see the notes after them.", "values": {"host_band_gap_eV": 3.52, "stable_charges": null, "transition_levels": [{"charges": "-1/-2", "above_valence_band_eV": null, "below_conduction_band_eV": null}, {"charges": "-2/-3", "above_valence_band_eV": 1.35, "below_conduction_band_eV": 2.17, "kind": "hole localised at the defect"}], "formation_energy_with_fermi_level_at_valence_band_top_eV": {"+1": 4.83, "0": 4.89, "-1": null, "-2": 5.61, "-3": 6.96}, "formation_energy_with_fermi_level_in_mid_gap_eV": 1.68, "growth_for_these_energies": {"favours_the_defect": "most", "chemical_potentials_from_elements_at_0_K_eV": {"In": -3.06}, "in_equilibrium_with": ["elemental Ag", "O₂ gas at 1000 K and 1 bar", "solid WO₃ from the Materials Project"]}, "opposite_growth": {"chemical_potentials_from_elements_at_0_K_eV": {"In": -2.76}, "in_equilibrium_with": ["elemental Ag", "solid WO₃ from the Materials Project", "solid In₂WO₆ (structure by analogy)"], "adds_to_formation_energy_eV": 0.3}, "unpaired_electrons": {"-2": 1, "-3": 0}, "capture_of_a_carrier": {"charge_before": -2, "captures": "electron", "zero_phonon_line_eV": 2.17, "relaxation_energy_eV": 0.58, "mean_phonon_energy_meV": 70, "huang_rhys_factor": 8.3, "classical_barrier_to_nonradiative_capture_eV": 1.1, "emission_peak_if_radiative_eV": 1.59, "emission_width_at_300_K_eV": 0.5}}, "structure": {"cell": {"a": 10.271, "b": 5.84, "c": 5.039, "beta": 90.84}, "sites": [["Ag", "2e", 0, 0.186, 0.25], ["In", "2f", 0.5, 0.1858, 0.25], ["W", "4g", 0.2597, 0.3223, 0.7549], ["O", "4g", 0.1476, 0.1319, 0.6197], ["O", "4g", 0.1714, 0.4051, 0.0622], ["O", "4g", 0.369, 0.3961, 0.4514], ["O", "4g", 0.3847, 0.1234, 0.8963]], "relaxed_in": "r²SCAN", "starting_structure": "a calculated one from the Materials Project"}, "ground_state": {"method": "r²SCAN", "program": "our DFT code", "energy_above_hull_meV_per_atom": 0, "magnetic_order": "none"}, "notes_on_the_results": {"notes": ["Aligned by the mean electrostatic potential, HSE06's valence-band top lies 0.81 eV below r²SCAN's, and its conduction-band bottom 0.39 eV above r²SCAN's, whose gap is 2.32 eV with the supercell's settings. These values leave out spin–orbit coupling, which narrows the ground state's gap by 0.08 eV. Unless it is said below, a deep level stays put while those edges move, so its depth changes by that edge's shift.", "The level (−1/−2) isn't given: a further hole may well be held like the one before it, but this method can't show how deeply. At the level (−2/−3) the hole is localised on a single Ag (one with 6 O neighbours). Its energy is taken from the orbital that it empties, in the distorted cell with that orbital filled, since r²SCAN would spread it out, and moves with the valence-band top from r²SCAN to HSE06.", "At a charge of −3, its 6 nearest O (at first 2.09 to 2.29 Å away) move about 0.15 Å outwards. At a charge of 0, with one unpaired electron and 68% of the atoms' spin on one O, one O atom nearby moves 2.4 Å, into the empty site, and then has 1 O at 1.34 Å. At a charge of +1, one O atom nearby moves 2.2 Å, into the empty site, and then has 2 O at 1.41 to 1.50 Å. At a charge of −2 the defect has the localised hole. 64% of its orbital is on one Ag. The Ag's 6 bonds to O, of 2.34 to 2.50 Å, shorten by between 0.01 and 0.17 Å.", "At a charge of −1 it or the atoms near it can rearrange, but the best such structure that was found misses being stable by 0.72 eV where it comes nearest: one O atom nearby moves 1.0 Å, and then has 1 O at 1.43 Å, while 3 other O atoms move 0.6 to 0.8 Å.", "At a charge of −2 the defect can capture an electron from the conduction-band bottom, which frees 2.17 eV. The atoms then move, by 2.4 amu^½ Å in mass-weighted distance, and give 0.58 eV to phonons, so the emission peaks at 1.59 eV. Of that relaxation, 0.23 eV is the correction for the cell's size, mostly for the ions' polarisation beyond it. The motion and its forces are only those within the cell. By the forces that set off that motion, the phonons' mean energy is 70 meV, and so the Huang–Rhys factor is 8.3. That makes the band 0.47 eV wide at half its height in the cold, and 0.50 eV at 300 K. The two states' parabolas cross 1.1 eV up, which is the classical barrier to capture without light. Any error in HSE06's gap passes into these energies. Stiff modes rule the phonons' mean energy, so the Huang–Rhys factor is a lower bound. The electron is taken from its band's edge, though by this method it first traps itself in this crystal, by 0.41 eV, which would lower the zero-phonon line by as much. In our tests in GaN, this method's emission peaks were 0.15 to 0.9 eV too low.", "These further numbers aren't settled. By r²SCAN's own states, at +1, 0, −1 and −3, without the trapped one, (0/−3) lies 0.69 eV above the valence-band top.", "By this method a hole also traps itself in the perfect crystal, by 0.45 eV, so no more than the rest of its depth binds it to the defect. Whether a charge more positive than −1 is stable isn't known, since that turns on an energy that this method can't give.", "These numbers aren't settled, and are only for information. The charges that came out stable are +1, 0, −2 and −3. With the Fermi level at the valence-band top, the formation energy came out at 5.36 eV or less at a charge of −1. A bound isn't a run's energy, but that of the next charge with a weakly bound carrier added. Counted from the valence-band top, the runs put the level (+1/0) at 0.06 eV and the level (0/−2) at 0.36 eV.", "O₂ is taken as no richer than at 1000 K and 1 bar, and all else is at 0 K. With the Fermi level less than 1.20 eV below the conduction-band bottom its energy is below zero, so it would form until it had pushed the Fermi level back.", "The size correction reaches 1.8 eV, so the energy at a charge of −3 is less sure. Only the nearest neighbours are listed, so longer bonds may be left out. In such a compound of W, HSE06's gap may be too wide as well as too narrow, and the levels' depths err with it. The edges' error also passes into the formation energies of charged states, and of those with a shallow or localised carrier.", "Another form of this crystal is 3 meV per atom lower, so this one may be unstable to a distortion that this supercell can't hold."]}, "run_times": {"this_property": ["Our DFT code, r²SCAN single point (24 atoms, 36 k-points): 15 s on 4 vCPUs (AMD EPYC).", "Our DFT code, HSE06 single point with band energies (24 atoms, 36 k-points, bands at 6 k-points): 3.8 min on 16 vCPUs (AMD EPYC).", "Our DFT code, r²SCAN single point with band energies (24 atoms, 64 k-points, bands at 4 k-points): 21 s on 4 vCPUs (AMD EPYC).", "Our DFT code, r²SCAN DFPT Γ-point phonons, permittivity and Born charges with their ground state (24 atoms, 48 k-points, further k-points of its own for the field's response): 87 s on 16 vCPUs (AMD EPYC).", "pydefect, finite-size charge corrections, 43 runs: 2 to 4 s each on 4 vCPUs (Intel Xeon), summing to 90 s.", "Its runs, timed or not, include those on the perfect crystal, and any on an element, but not those behind its hull of competing phases."]}}